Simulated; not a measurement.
{"formula": "CsKVBr6", "space_group": "Cm", "property": "relaxed structure and formation energy", "method": {"name": "r²SCAN+U+rVV10 (U = 1 eV on V)", "program": "dft", "known_error": "On oxides and halides with a U in our tests, it missed measured formation enthalpies by 0.03 eV per atom and volumes by 2% on average. Its competing phases and elements may have used any of our builds. Put on one zero, their energies agreed within 0.13 meV per atom in nine of ten, but about one magnetic run in fifty ended in another state."}, "notes": ["A learned potential took the relaxation's first steps, and DFT finished it. No distortion of lower symmetry was looked for, except any that an order of spins or orbitals brings, so the crystal may be unstable against one.", "The hull is built from a list of measured and predicted phases of these elements, in the same method. Most of those were relaxed by a learned potential and then loosely by DFT, which in a few left the potential's cell as it was.", "The energies of the metals with a U, and of O₂, F₂ and Cl₂, each have a shift that is fitted to measured formation enthalpies.", "A label such as Br1 counts that element's sites, in the structure's order.", "The formation energy is relative to bcc Cs, bcc K, V's fitted energy and solid Br₂.", "Our list of phases has no other structure of this formula, so none was compared.", "In our tests on five chlorides and bromides, the gap in r²SCAN with a U was up to 1.5 eV too narrow.", "r²SCAN+U+rVV10 can choose the wrong magnetic order, or give one to a crystal that really has none.", "A U can give moments to a compound with one d electron that really has none, as it does the metal SrVO₃, and VO₂, whose ions really pair.", "With a U, an order of the d orbitals can distort a crystal far more than it really does."], "caution": "Some of these results are doubtful; see the notes after them.", "values": {"formation_energy_eV_per_atom": -1.373, "energy_above_hull_meV_per_atom": 41, "band_gap_eV": 0.6, "gap_is_direct": true, "least_direct_gap_eV": 0.6, "density_g_per_cm3": 4.14, "volume_Å3_per_atom": 31.31, "magnetic_order": "ferromagnetic", "kind_of_order_is_decided_in_this_method": false, "net_moment_μB_per_formula_unit": 1.0, "dimensions_of_bonding": 3, "is_polar": true, "nearest_neighbours_Å": {"V–Br": 2.48, "K–Br": 3.46, "Cs–Br": 3.62}, "neighbours": {"Cs": "12 Br at 3.62 to 3.79 Å [CsBr₁₂ anticuboctahedron]", "K": "12 Br at 3.46 to 4.06 Å [KBr₁₂ anticuboctahedron]", "V": "6 Br (4 at 2.48, 1 at 2.50 and 1 at 2.51 Å) [VBr₆ octahedron]", "Br1 and Br4": "1 V at 2.48 to 2.51 Å, 2 K (1 at 3.46 to 3.48 and 1 at 4.01 to 4.06 Å) and 2 Cs at 3.62 to 3.67 Å", "Br2 and Br3": "1 V at 2.48 to 2.50 Å, 2 K at 3.62 to 3.69 Å and 2 Cs at 3.74 to 3.79 Å"}, "lowest_mixture_of_other_formulas": [{"formula": "Cs3V2Br9", "space_group": "P6_3/mmc", "share_of_atoms": 0.518, "formation_energy_eV_per_atom": -1.555, "structure_is_by_analogy": true}, {"formula": "K3V2Br9", "space_group": "P6_3/m", "share_of_atoms": 0.259, "formation_energy_eV_per_atom": -1.456, "structure_is_by_analogy": true}, {"formula": "KBr3", "space_group": "Pnma", "share_of_atoms": 0.222, "formation_energy_eV_per_atom": -1.036, "structure_is_by_analogy": true}], "energy_above_that_mixture_meV_per_atom": 41}, "structure": {"cell": {"a": 12.707, "b": 7.229, "c": 6.135, "beta": 90.2}, "sites": [["Cs", "2a", 0, 0, 0], ["K", "2a", 0.3389, 0, 0.4725], ["V", "2a", 0.6687, 0, 0.2627], ["Br", "2a", 0.506, 0, 0.0289], ["Br", "2a", 0.8298, 0, 0.4966], ["Br", "4b", 0.089, 0.2582, 0.4953], ["Br", "4b", 0.2483, 0.2572, 0.0303]], "relaxed_in": "r²SCAN+U+rVV10 (U = 1 eV on V)", "before_relaxation": {"source": "a calculated one from the Alexandria database", "space_group": "P312", "cell": {"a": 7.892, "c": 7.226}, "sites": [["Cs", "1a", 0, 0, 0], ["K", "1d", "1/3", "2/3", 0.5], ["V", "1f", "2/3", "1/3", 0.5], ["Br", "6l", 0.4113, 0.0734, 0.7021]]}}, "notes_on_the_results": {"notes": ["The crystal's relaxation moved far from the starting structure.", "The crystal's relaxation began in space group P312 with 9 atoms in the primitive cell, and didn't keep that symmetry.", "The magnetic order is undecided, since the lowest states are too close to rank with confidence.", "The gap depends on the order: in r²SCAN+U+rVV10 and on the same k-points, another state, with opposed spins and no net moment, has a gap that is 0.12 eV wider.", "Occupations of the d shells' natural orbitals, out of 1 for each spin, with U = 1 eV on V: V, majority 0.99, 0.46, 0.43, 0.24, 0.22 and minority 0.35, 0.34, 0.15 × 2, 0.10.", "The electrons with a U may settle in several states, and this is the lowest that a search found in this cell. The orbitals with a U have less symmetry than the starting structure, and the atoms were free to follow.", "The band gap is direct, at the zone-boundary point k = (1, 0, 0). Both edges of the gap belong to the majority spin. Here k is in the reciprocal axes of the conventional cell."]}, "run_times": {"relaxation_and_ground_state": ["The learned potential PET-OMat, first guess at the structure, which DFT may not use (9 atoms): 7 s on 4 vCPUs (AMD EPYC).", "r²SCAN+U+rVV10 single point, 2 runs (9 atoms, spin-polarised): 76 s (4×4×4 k-mesh, light settings) and 1.7 min (36 k-points) on 4 vCPUs (Intel Xeon).", "r²SCAN+U+rVV10 single point (18 atoms, 32 k-points, spin-polarised, light settings): 23 s on 16 vCPUs (Intel Xeon).", "r²SCAN+U+rVV10 search for the lowest filling of the orbitals, 3 runs (9 atoms, spin-polarised, light settings): from 66 s (8 k-points) to 6.6 min (2×2×2 k-mesh) on 4 vCPUs (Intel Xeon), summing to 14 min.", "r²SCAN+U+rVV10 single point, 10 runs (9 atoms): from 27 s (3×3×3 k-mesh, spin-polarised, light settings) to 70 s (36 k-points, spin-polarised) on 4 vCPUs (Intel Xeon), summing to 7.7 min.", "r²SCAN+U+rVV10 single point, 11 runs (spin-polarised): from 10 s (9 atoms, 48 k-points, light settings) to 40 s (18 atoms, 32 k-points, light settings) on 16 vCPUs (Intel Xeon), summing to 3.6 min.", "r²SCAN+U+rVV10 relaxation, 6 runs (spin-polarised): from 21 s (9 atoms, 64 k-points, 2 steps) to 98 s (9 atoms, 64 k-points, 15 steps) on 16 vCPUs (Intel Xeon), summing to 4.5 min.", "r²SCAN+U+rVV10 single point with band energies, 2 runs (9 atoms, 150 k-points, spin-polarised): 35 s (bands at 7 k-points) and 64 s (bands at 275 k-points) on 16 vCPUs (Intel Xeon).", "Together these used 4.3 vCPU-hours."]}}